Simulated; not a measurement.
{"title": "The resistivity that dilute N adds to Al3V", "method": "Plane-wave PAW DFT in our DFT code, at 570 eV with a Fermi–Dirac smearing of 0.1 eV. In a small cell of 64 sites, r²SCAN relaxed each defect from one or more shaken starts with no symmetry, and the lowest end was searched for lower electronic and magnetic states in each functional but LAK, which is run without spin, and only where r²SCAN finds no moment. A moment that gains under 0.01 eV is dropped. That form, and up to two within 0.2 eV of it, were then relaxed with their symmetry held in a large cell of 256 sites at the crystal's own lattice, which chose between them. The resistivity is that of a lone defect in the infinite metal, to all orders in the large cell's self-consistent potential (on 4×4×4 k-points), and is averaged over its equivalent sites and orientations. One at.% is one defect for each 100 of the crystal's atoms. The final runs, which give the resistivities, moments and energies (but for those of the next lowest ends), have a smearing of 0.03 eV instead, unless a doubt says otherwise. They start from the structures and moments that were found with 0.1 eV, and have no spin where there were no moments. PBEsol, RPBE and LAK take the same structure, scaled to their own volume of the crystal. It's the cold, dilute limit, with no phonons, clusters or Kondo effect, and with no spin–orbit coupling unless that is named.", "our tests": "In our r²SCAN tests on about ten symmetric defects in six good metals, a denser mesh or a smearing of 0.04 eV changed the resistivity by at most 2%, and a cell of half the size by at most 4% (or 5% for one very weak scatterer). On 28 impurities' places, about twice as many fresh starts of the same kinds found nothing lower by more than about 0.01 eV, but other kinds of start often did. The functionals' spread is no bound on the error. In the cases that have a smearing of 0.03 eV and a denser mesh, one or three fewer divisions changed about 1,000 resistivities with no moment by a median 0.1%, and none by over 10%. Of those with a moment, they changed 2 of 164 in compounds by over 10%, and 8 of 57 in elements. In nonmagnetic hosts they changed the cells' moments by a median 6%, and about one in six by over 20%. The lab check had a smearing of 0.1 eV. Every guest between the sites also had a separate search, which began with it in a host atom's place. That found a lower form for about one in twelve, all in compounds, and their records give that form or tell of it. About half of all the guests between the sites also had a wider search in VASP, which led to a form lower than ours for about 4% of them, so some of the rest probably have one too. Where H, B, C, N, O, F, P, S, Cl or Ar stands for a host atom, it was also searched from farther off that site. That found a lower form or pair at about one site in five, as their records say. Other guests had that search only in a few roomy hosts. About 600 of the searched sites also had a wider search in VASP, which led to a still lower form or pair at about 4% of them, so some of the rest probably have one too.", "lab check": "This method passed its lab check on elemental metals. The main method differed from the measured residual resistivities of 67 solutes and vacancies, in 12 elemental metals, by 30% on average, where our limit for passing is 35%. The 6 vacancies were off by a factor of 1.6 on average (5 too high), and the 12 solutes in cobalt by a factor of 1.6 on average (11 too low). The worst was a magnetic solute, too low by a factor of 4.9 in r²SCAN, but within a quarter in three other functionals. The main method differed from 6 less certain values, among them Ru's only two, by a factor of 2.3 on average. We found no measurement for Rh, Ir or a compound.", "host": {"formula": "Al3V", "structure": "D022", "space group": "I4/mmm (139)", "a, b and c in r²SCAN, Å": [3.745, 3.745, 8.241]}, "defects": [{"defect": "N between the sites", "the added resistivity in the dilute limit, in µΩ·cm per at.%, as a mean over directions": {"r²SCAN": 564.0, "PBEsol": 338.0, "RPBE": 401.0, "LAK": 691.0}, "the methods' range, as % of their mean": 71, "that resistivity along each axis, in r²SCAN": {"a": 643.0, "c": 405.0}, "that resistivity from the small cell, in r²SCAN": {"relaxed": 720.0}, "the relaxed defect, in r²SCAN": {"nearest atoms' distances from it, Å (and those of their sites in the perfect crystal)": ["2 Al at 1.95 (1.87)", "2 V at 1.96 (1.87)", "2 Al at 2.13 (2.06)"], "largest move of a host atom, Å": 0.08, "swelling of the crystal at a fixed number of sites, Å³, from the stress": 5.5}, "search": {"starts": 6, "of which ended in this form": 2, "next lowest ends, in r²SCAN": [{"eV higher, in the large cell": 0.17, "nearest atoms": {"Al": 5, "V": 1}, "shortest distance, Å": 1.94}]}, "doubts": ["Some of these results are doubtful; see the notes after them."], "notes_on_the_results": {"doubts": ["Defects add very much in this crystal, as they do in semimetals. The value is only the slope at vanishing concentration, with the pure, cold crystal's Fermi level. A whole at.% would shift and blur the bands, and may add far less, as it may at room temperature.", "The small cell's value is 28% higher, so the large one's may not have converged.", "In r²SCAN, PBEsol and LAK the program warns that the defect's disturbance fills the supercell."]}}, {"defect": "N bound to a vacancy on the Al site 2b", "the added resistivity in the dilute limit, in µΩ·cm per at.%, as a mean over directions": {"r²SCAN": 72.6, "PBEsol": 58.5, "RPBE": 70.4, "LAK": 75.1}, "the methods' range, as % of their mean": 24, "that resistivity along each axis, in r²SCAN": {"a": 78.7, "c": 60.2}, "that resistivity from the small cell, in r²SCAN": {"relaxed": 49.9, "with the host's atoms left on their sites": 92.4}, "the relaxed defect, in r²SCAN": {"nearest atoms' distances from it, Å (and those of their sites in the perfect crystal)": ["2 V at 1.90 (1.87)", "1 Al at 1.98 (1.87)", "2 Al at 2.04 (2.06)"], "largest move of a host atom, Å": 0.11, "distance from the site's middle, Å": 1.88, "swelling of the crystal at a fixed number of sites, Å³, from the stress": 0.4}, "search": {"starts": 6, "of which ended in this form": 5, "next lowest ends, in r²SCAN": [{"eV higher, in the small cell": 1.78, "nearest atoms": {"V": 1, "Al": 2}, "shortest distance, Å": 1.78}]}, "doubts": ["Some of these results are doubtful; see the notes after them."], "notes_on_the_results": {"doubts": ["Defects add very much in this crystal, as they do in semimetals. The value is only the slope at vanishing concentration, with the pure, cold crystal's Fermi level. A whole at.% would shift and blur the bands, and may add far less, as it may at room temperature.", "The small cell's value is 31% lower, so the large one's may not have converged.", "In LAK the sum over the host's states may be over 5% off, by the program's own estimate."]}}, {"defect": "N bound to a vacancy on the Al site 4d", "the added resistivity in the dilute limit, in µΩ·cm per at.%, as a mean over directions": {"r²SCAN": 160.0, "PBEsol": 155.0, "RPBE": 176.0, "LAK": 157.0}, "the methods' range, as % of their mean": 13, "that resistivity along each axis, in r²SCAN": {"a": 180.0, "c": 120.0}, "that resistivity from the small cell, in r²SCAN": {"relaxed": 136.0, "with the host's atoms left on their sites": 301.0}, "the relaxed defect, in r²SCAN": {"nearest atoms' distances from it, Å (and those of their sites in the perfect crystal)": ["2 Al at 1.91 (1.87)", "2 V at 1.95 (1.87)", "1 Al at 2.05 (1.97)"], "largest move of a host atom, Å": 0.1, "distance from the site's middle, Å": 2.15, "swelling of the crystal at a fixed number of sites, Å³, from the stress": 0.3}, "search": {"starts": 9, "of which ended in this form": 2, "next lowest ends, in r²SCAN": [{"eV higher, in the small cell": 0.78, "nearest atoms": {"Al": 4, "V": 1}, "shortest distance, Å": 1.91}, {"eV higher, in the small cell": 1.42, "nearest atoms": {"Al": 3, "V": 3}, "shortest distance, Å": 1.92}]}, "doubts": ["Some of these results are doubtful; see the notes after them."], "notes_on_the_results": {"doubts": ["Defects add very much in this crystal, as they do in semimetals. The value is only the slope at vanishing concentration, with the pure, cold crystal's Fermi level. A whole at.% would shift and blur the bands, and may add far less, as it may at room temperature."]}}, {"defect": "N bound to a vacancy on the V site", "the added resistivity in the dilute limit, in µΩ·cm per at.%, as a mean over directions": {"r²SCAN": 158.0, "PBEsol": 139.0, "RPBE": 164.0, "LAK": 179.0}, "the methods' range, as % of their mean": 25, "that resistivity along each axis, in r²SCAN": {"a": 186.0, "c": 100.0}, "that resistivity from the small cell, in r²SCAN": {"relaxed": 157.0, "with the host's atoms left on their sites": 159.0}, "the relaxed defect, in r²SCAN": {"nearest atoms' distances from it, Å (and those of their sites in the perfect crystal)": ["4 Al at 1.92 (1.90)", "1 Al at 2.31 (2.41)"], "largest move of a host atom, Å": 0.1, "distance from the site's middle, Å": 1.71, "swelling of the crystal at a fixed number of sites, Å³, from the stress": 3.0}, "search": {"starts": 6, "of which ended in this form": 4, "next lowest ends, in r²SCAN": [{"eV higher, in the small cell": 0.24, "nearest atoms": {"Al": 4, "V": 1}, "shortest distance, Å": 1.89}, {"eV higher, in the small cell": 1.36, "nearest atoms": {"Al": 5}, "shortest distance, Å": 1.88}]}, "doubts": ["Some of these results are doubtful; see the notes after them."], "notes_on_the_results": {"doubts": ["Defects add very much in this crystal, as they do in semimetals. The value is only the slope at vanishing concentration, with the pure, cold crystal's Fermi level. A whole at.% would shift and blur the bands, and may add far less, as it may at room temperature."]}}], "where it sits": {"about": "Each place's energy over the lowest one's, in eV, with any host atom that it replaces returned to the crystal. Vibrations are left out, and this doesn't say how much dissolves. The energies depend on the host's chemical potentials, and are given at the two outer bounds, where one of its own point defects costs nothing. A compound that forms a second phase first can stop an eV or more short of either. A functional is left out if those defects lack it, or if in it they would form by themselves. A place that is lowest at both bounds is lowest at any composition, and otherwise these don't settle it.", "at the bound that is rich in Al": {"between the sites": {"r²SCAN": 0.69, "PBEsol": 0.42, "RPBE": 0.57}, "bound to a vacancy on the Al site 2b": {"r²SCAN": 1.7, "PBEsol": 1.4, "RPBE": 1.32}, "bound to a vacancy on the Al site 4d": {"r²SCAN": 2.15, "PBEsol": 1.81, "RPBE": 1.76}, "bound to a vacancy on the V site": {"r²SCAN": 0.0, "PBEsol": 0.0, "RPBE": 0.0}}, "at the bound that is rich in V": {"between the sites": {"r²SCAN": 0.0, "PBEsol": 0.0, "RPBE": 0.0}, "bound to a vacancy on the Al site 2b": {"r²SCAN": 0.22, "PBEsol": 0.26, "RPBE": 0.08}, "bound to a vacancy on the Al site 4d": {"r²SCAN": 0.68, "PBEsol": 0.67, "RPBE": 0.52}, "bound to a vacancy on the V site": {"r²SCAN": 1.65, "PBEsol": 1.75, "RPBE": 1.44}}, "halfway between those": {"between the sites": {"r²SCAN": 0.0, "PBEsol": 0.0, "RPBE": 0.0}, "bound to a vacancy on the Al site 2b": {"r²SCAN": 0.61, "PBEsol": 0.63, "RPBE": 0.42}, "bound to a vacancy on the Al site 4d": {"r²SCAN": 1.07, "PBEsol": 1.03, "RPBE": 0.86}, "bound to a vacancy on the V site": {"r²SCAN": 0.48, "PBEsol": 0.67, "RPBE": 0.43}}}, "series": ["The resistivity of N between the sites in conductors for wiring (those whose own defects typically add over 60 µΩ·cm per at.%)", "The resistivity of foreign atoms between the sites of Al3V", "The resistivity of N in place of an atom in conductors for wiring (those whose own defects typically add over 60 µΩ·cm per at.%)", "The resistivity of foreign atoms on the Al site 2b of Al3V", "The resistivity of foreign atoms on the Al site 4d of Al3V", "The resistivity of foreign atoms on the V site of Al3V"], "structures, in r²SCAN": {"crystal": {"primitive vectors, Å": [[-3.7451, 0.0, 0.0], [0.0, 3.7451, 0.0], [1.8725, -1.8725, -4.1206]], "atoms, Å": ["Al -1.8725 1.8725 0", "Al 0 1.8725 -2.0603", "Al -1.8725 0 -2.0603", "V 0 0 0"], "supercell, in primitive vectors": [[2, 2, 4], [-1, -5, -2], [3, -1, -2]]}, "N between the sites": {"place in the crystal, Å": [0.0, 1.873, 0.0], "nearest atoms, from there": ["N 0 0 0", "Al -1.948 0 0", "Al 1.948 0 0", "V 0 -1.957 0", "V 0 1.957 0", "Al 0 0 -2.132", "Al 0 0 2.132", "Al -1.892 -1.911 -2.07", "Al -1.892 1.911 2.07", "Al -1.892 1.911 -2.07", "Al -1.892 -1.911 2.07", "Al 1.892 1.911 2.07", "Al 1.892 1.911 -2.07", "Al 1.892 -1.911 2.07", "Al 1.892 -1.911 -2.07", "V -3.75 1.875 0", "V -3.75 -1.875 0", "V 3.75 1.875 0", "V 3.75 -1.875 0", "Al -1.893 -3.768 0", "Al -1.893 3.768 0", "Al 1.893 -3.768 0", "Al 1.893 3.768 0", "Al -3.753 0 2.065", "Al -3.753 0 -2.065", "Al 3.753 0 2.065", "Al 3.753 0 -2.065"]}, "N bound to a vacancy on the Al site 2b": {"place in the crystal, Å": [-1.873, 1.873, 0.0], "nearest atoms, from there": ["N 0 -1.877 0", "Al 0 1.823 1.959", "Al 0 1.823 -1.959", "V 1.898 -1.919 0", "V -1.898 -1.919 0", "V -1.933 1.925 0", "V 1.933 1.925 0", "Al 0 -1.811 -2.042", "Al 0 -1.811 2.042", "Al 1.9 0.024 -2.022", "Al -1.9 0.024 2.022", "Al -1.9 0.024 -2.022", "Al 1.9 0.024 2.022", "Al 0 3.717 0", "Al -3.735 0.022 0", "Al 3.735 0.022 0", "Al 0 -3.853 0", "V 0 -0.011 -4.069", "V 0 -0.011 4.069", "Al -1.866 3.74 -2.052", "Al -1.866 3.74 2.052", "Al 1.866 3.74 -2.052", "Al 1.866 3.74 2.052"]}, "N bound to a vacancy on the Al site 4d": {"place in the crystal, Å": [0.0, 1.873, -2.06], "nearest atoms, from there": ["N 0 0 2.147", "Al -1.807 -1.823 -0.025", "Al -1.807 1.823 -0.025", "Al 1.807 1.823 -0.025", "Al 1.807 -1.823 -0.025", "Al 0 1.806 -2.014", "Al 0 -1.806 -2.014", "Al -1.899 0 1.978", "Al 1.899 0 1.978", "V -1.923 0 -2.096", "V 1.923 0 -2.096", "V 0 -1.951 2.125", "V 0 1.951 2.125", "Al -3.729 0 -0.02", "Al 3.729 0 -0.02", "Al 0 -3.738 0", "Al 0 3.738 0", "Al 0 0 -4.11", "Al 0 0 4.195", "V -1.867 3.739 -2.064", "V -1.867 -3.739 -2.064", "V 1.867 3.739 -2.064", "V 1.867 -3.739 -2.064", "V -3.74 1.871 2.064", "V -3.74 -1.871 2.064", "V 3.74 1.871 2.064", "V 3.74 -1.871 2.064"]}, "N bound to a vacancy on the V site": {"place in the crystal, Å": [0.0, 0.0, 0.0], "nearest atoms, from there": ["N 0 0 -1.711", "Al -1.86 -1.86 0.039", "Al -1.86 1.86 0.039", "Al 1.86 -1.86 0.039", "Al 1.86 1.86 0.039", "Al 0 -1.892 -2.058", "Al 0 1.892 -2.058", "Al -1.892 0 -2.058", "Al 1.892 0 -2.058", "Al -1.898 0 2.074", "Al 0 1.898 2.074", "Al 1.898 0 2.074", "Al 0 -1.898 2.074", "V 0 -3.73 0.004", "V 0 3.73 0.004", "V -3.73 0 0.004", "V 3.73 0 0.004", "Al 0 0 -4.025", "Al 0 0 4.08", "Al -1.878 -3.733 -2.05", "Al -1.878 3.733 -2.05", "Al -3.733 -1.878 -2.05", "Al -3.733 1.878 -2.05", "Al 3.733 -1.878 -2.05", "Al 1.878 -3.733 -2.05", "Al 1.878 3.733 -2.05", "Al 3.733 1.878 -2.05"]}}, "run_times": ["r²SCAN relaxation of the perfect crystal in our DFT code (4 atoms): 13 s on 8 vCPUs (AMD EPYC).", "r²SCAN relaxations from several starts, without symmetry, in our DFT code, 4 runs (64 to 65 atoms): 875 to 2,492 s each on 16 vCPUs (AMD EPYC, Intel Xeon).", "r²SCAN relaxation in our DFT code, 4 runs (256 to 257 atoms): 178 to 594 s each on 16 vCPUs (AMD EPYC, Intel Xeon 6975P-C, Intel Xeon Platinum 8488C).", "r²SCAN relaxation in our DFT code, in which at least one calculation stopped for want of memory: 571 s on 16 vCPUs (AMD EPYC 9755).", "r²SCAN relaxation in our DFT code (257 atoms): 25 s on one H100.", "r²SCAN search for lower electronic states in our DFT code, 4 runs (64 to 65 atoms): 372 to 1,238 s each on 16 vCPUs (AMD EPYC 9755, Intel Xeon 6975P-C).", "PBEsol stresses of the perfect crystal, for its volume, in our DFT code (4 atoms): 15 s on 8 vCPUs (AMD EPYC).", "PBEsol search for lower electronic states in our DFT code, 4 runs (64 to 65 atoms): 139 to 209 s each on 16 vCPUs (Intel Xeon, Intel Xeon 6975P-C).", "RPBE stresses of the perfect crystal, for its volume, in our DFT code (4 atoms): 16 s on 8 vCPUs (AMD EPYC).", "RPBE search for lower electronic states in our DFT code, 4 runs (64 to 65 atoms): 87 to 214 s each on 16 vCPUs (AMD EPYC 9R45, Intel Xeon).", "r²SCAN residual resistivity in our DFT code, 15 runs (64 to 257 atoms): 13 to 61 s each on one H100.", "r²SCAN single point on the perfect supercell in our DFT code, 2 runs (64 to 256 atoms): 6 to 41 s each on 16 vCPUs (AMD EPYC).", "r²SCAN single point on the perfect supercell in our DFT code (256 atoms): 8 s on one H100.", "PBEsol residual resistivity in our DFT code, 8 runs (256 to 257 atoms): 21 to 30 s each on one H100.", "PBEsol single point on the perfect supercell in our DFT code (256 atoms): 36 s on 16 vCPUs (AMD EPYC).", "PBEsol single point on the perfect supercell in our DFT code (256 atoms): 8 s on one H100.", "RPBE residual resistivity in our DFT code, 8 runs (256 to 257 atoms): 25 to 50 s each on one H100.", "RPBE single point on the perfect supercell in our DFT code (256 atoms): 23 s on 16 vCPUs (AMD EPYC).", "RPBE single point on the perfect supercell in our DFT code (256 atoms): 11 s on one H100.", "LAK stresses of the perfect crystal, for its volume, in our DFT code (4 atoms): 20 s on 8 vCPUs (AMD EPYC).", "LAK residual resistivity in our DFT code, 8 runs (256 to 257 atoms): 33 to 60 s each on one H100.", "r²SCAN stresses of the perfect crystal, for its volume, in our DFT code (4 atoms): 25 s on 8 vCPUs (AMD EPYC)."]}